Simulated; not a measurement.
{"formula": "HfAuIn", "space_group": "I4/mmm", "property": "plasma frequency and Fermi velocity", "method": {"name": "r²SCAN", "program": "The DFT code and BoltzTraP2 26.3.1", "known_error": "In our tests on 28 metals, its plasma frequencies missed the measured ones by 13% in the median and were mostly too high, most of all in the magnets Fe and FeSn, at 1.7 and 2.6 times the measured."}, "notes": ["BoltzTraP2 interpolated the bands from 157 irreducible k-points. The sums over the Fermi surface are at 300 K, without spin–orbit coupling. The plasma frequency is Drude's, unscreened. All electrons are taken to have one mean free path λ, which isn't calculated. Correlations that make electrons heavier are left out."], "structure": {"cell": {"a": 3.399, "c": 22.591}, "sites": [["Hf", "4e", 0, 0, 0.2079], ["Au", "4e", 0, 0, 0.3618], ["In", "4e", 0, 0, 0.0621]], "relaxed_in": "r²SCAN", "starting_structure": "a calculated one from the Alexandria database"}, "values": {"plasma_frequency_eV": 4.59, "rms_fermi_velocity_1e5_m_per_s": 8.6, "resistivity_times_mean_free_path_1e-16_ohm_m2": 20.7, "lowest_plasma_frequency_eV": 2.9, "highest_plasma_frequency_eV": 5.24, "resistivity_times_mean_free_path_along_best_axis_1e-16_ohm_m2": 16.0, "resistivity_times_mean_free_path_along_worst_axis_1e-16_ohm_m2": 49.2}, "ground_state": {"method": "r²SCAN", "program": "dft", "energy_above_hull_meV_per_atom": 105, "magnetic_order": "none"}, "notes_on_the_results": {"notes": ["The plasma frequency is 5.24 eV in the ab plane and 2.90 along c, with a root mean square of 4.59. On their own k-mesh, these sums have 0.24 states per eV and atom at the Fermi level.", "The resistivity times λ is 16.0 × 10⁻¹⁶ Ω m² in the ab plane and 49.2 along c, with a harmonic mean of 20.7.", "The remaining notes are on the crystal's structure and ground state.", "The crystal lies 105 meV per atom above another structure of this formula, one built by analogy with a form of ZrAuIn, in space group F-43m."]}, "run_times": {"this_property": ["r²SCAN single point with band energies, 2 runs (6 atoms, 324 k-points): 10 s (bands at 72 k-points) and 11 s (bands at 157 k-points) on 4 vCPUs.", "r²SCAN single point with band energies (6 atoms, 324 k-points, bands at 320 k-points): 16 s on 16 vCPUs (AMD EPYC).", "BoltzTraP2, band interpolation and Boltzmann transport, 2 runs (6 atoms, 4 bands): 8 s (72 irreducible k-points) and 8 s (157 irreducible k-points) on 4 vCPUs (Intel Xeon).", "Together these used 6.7 vCPU-minutes."]}}